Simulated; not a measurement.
{"formula": "Pd3Pt12Cu", "space_group": "P4/mmm", "property": "Bader charges", "method": {"name": "r²SCAN, with Bader's analysis of the density", "program": "our DFT code", "known_error": "In our tests on over 100 crystals, our DFT code's and VASP's mean charges of an element differed by 0.01 e in the median, and by about 0.3 e at most, in perchlorates, where our DFT code's match a calculation with all the electrons."}, "notes": ["Sites are numbered by element in the order of the structure's list, and are given only where an element's atoms differ by 0.05 e or more.", "A Bader charge is not an oxidation state: in a salt it's usually smaller, and in an alloy it also counts how the atoms share the space.", "Our own script averages the atoms' charges, and gives any maximum of the density on a bond between two like atoms of a non-metal or metalloid to those atoms.", "Electrons between the atoms, as in an electride, count as an atom's unless the density has a maximum there.", "The values leave out spin–orbit coupling."], "caution": "The crystal's structure or ground state is in some doubt; see the notes after the results.", "structure": {"cell": {"a": 3.909, "c": 15.68}, "sites": [["Pd", "1a", 0, 0, 0], ["Pd", "2g", 0, 0, 0.2521], ["Pt", "1c", 0.5, 0.5, 0], ["Pt", "1d", 0.5, 0.5, 0.5], ["Pt", "2h", 0.5, 0.5, 0.253], ["Pt", "4i", 0, 0.5, 0.1259], ["Pt", "4i", 0, 0.5, 0.3796], ["Cu", "1b", 0, 0, 0.5]], "relaxed_in": "r²SCAN", "starting_structure": "a calculated one from the Alexandria database"}, "values": {"mean_charges_e": {"Pd": 0.19, "Pt": -0.09, "Cu": 0.5}, "charges_of_unlike_sites_e": {"Pt1": -0.06, "Pt2": -0.12, "Pt3": -0.09, "Pt4": -0.06, "Pt5": -0.12}, "mean_basin_volumes_Å3": {"Pd": 13.4, "Pt": 15.8, "Cu": 9.8}}, "ground_state": {"method": "r²SCAN", "program": "our DFT code", "energy_above_hull_meV_per_atom": 1, "magnetic_order": "ferromagnetic", "kind_of_order_is_decided_in_this_method": false}, "notes_on_the_results": {"notes": ["The remaining notes are on the crystal's structure and ground state.", "The magnetic order is undecided, since the lowest states are too close to rank with confidence. DFT often gives a metal weak moments that the real one lacks, so this one's may not be real.", "The moments vanish in a run with spin–orbit coupling, so the magnetic order that is given may exist only without it."]}, "run_times": {"this_property": ["Our DFT code, r²SCAN single point with Bader charges (16 atoms, 1,152 k-points, spin-polarised): 5.1 min on 16 vCPUs (Intel Xeon)."]}}